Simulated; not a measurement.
{"what": "the O 1s, Ga 2p and N 1s XPS lines at a defect", "defect": "a dangling bond on N, backed by three Ga", "passivant": "O in place of the N", "place": "1.2 Å into the Al₀.₂₅Ga₀.₇₅N from interface 2, the N face, (000-1), of Al₀.₂₅Ga₀.₇₅N under Al₂O₃", "stack": "Al₂O₃ on Al₀.₂₅Ga₀.₇₅N(0001)", "series": ["XPS lines: one dangling bond's passivants (at H166, a dangling bond on N, backed by three Ga) in a stack of Al₂O₃ on Al₀.₂₅Ga₀.₇₅N(0001), by the passivant", "XPS lines: O in place of the N on the dangling bonds in a stack of Al₂O₃ on Al₀.₂₅Ga₀.₇₅N(0001)", "XPS lines: O in place of the X (X is the site's own atom), at the dangling bond that H166 leaves in a stack of Al₂O₃ on Al₀.₂₅Ga₀.₇₅N(0001), and in stacks of the same bonding, by the channel's share of Al"], "model": "The clean cell has 285 atoms and is 11.5 × 11.5 Å in the plane. It repeats 13 Å of Al₀.₂₅Ga₀.₇₅N and 11 Å of amorphous Al₂O₃, with no vacuum. The cell is a periodic stack of 13 Å of Al₀.₂₅Ga₀.₇₅N(0001), at GaN's r²SCAN lattice in the plane, and 11 Å of amorphous Al₂O₃, of about 3.2 g/cm³. The alloy's Al atoms lie at random, while its band edges are those of an ordered crystal. The channel's two faces have 12 N–Al, 10 Ga–O, 4 Al–O, 3 N–H and 1 Ga–H bonds. The film has just enough oxygen to close every shell. The learned potentials NEP89 and PET-MAD melted the film and cooled it over about 110 ps, with restraints that kept the faces' chosen bonds, the layers and a small dipole, and hindered its crystallising. It was chosen from several such quenches for a clean gap and a weak field in the channel, in r²SCAN, as Al₂O₃ on GaN(0001), whose elements were then changed. r²SCAN made and undid 24 defects in it, to let it settle, and relaxed its atoms and its period. A real interface has many local structures, and this is only one model. The disorder of so small a cell leaves a built-in field of about 0.6 V/nm in the film, in HSE06, which shifts its levels with depth. The Al₂O₃ has partly ordered, following the crystal, with its O in five planes, so it is no true glass, though its band edges are taken as the glass's.", "method": "XPS binding energies by ΔSCF in VASP 6.6.1, with plane waves to 420 eV and PAW potentials, in the screened hybrid HSE06, the meta-GGA r²SCAN and the GGA PBEsol, each self-consistent. A binding energy is the total energy with one core electron taken from one atom, less the ground state's, with the atoms held. The valence electrons relax about the hole. The hole is spherical and has no spin, and the other core electrons are frozen, so there are no multiplets, spin–orbit splittings, satellites or widths. The structures were relaxed beforehand in our DFT code's HSE06. The runs have the one k-point (¼, ¼, ¼). The electron leaves the cell, and the hole's periodic images are removed by this study's own solution of Komsa and Pasquarello's model, with the layers' calculated optical permittivities. That leaves a lone hole at its nearest interface, with the thick layer on each side going on for ever, and with any layer of under 8.5 Å between them as it is. No layer has free carriers. The defect has the lowest form that a search found near its site, from starts that were built by rule or proposed by learned potentials. It's named as it was built, and its bonds show what it became. Only a few of the added and near atoms have a hole. Most near ones were picked for a bond to an added atom or for the largest change of their potential in our DFT code, so they aren't typical. Each charge has the spin that a search for lower electronic states found in our DFT code, and keeps it with the hole. Of the charges that stayed at the defect, those given are up to three that HSE06 has lowest as the Fermi level crosses the gap of Al₀.₂₅Ga₀.₇₅N, with the one at its top, and the neutral one of a bare O vacancy. None under −4 was tried, and those over +4 only for some impurities and added protons. The defect's own images are removed by that model too, with static permittivities, and its cell is lined up with the clean stack at the far atoms. The PAW files are Al_GW, Ga_d, H, N and O. VASP's warning from BRMIX comes once, as a charged cell's run starts from neutral atoms' densities, and is harmless there. Where mixing didn't settle, a run went on by direct minimisation, and any error from FEXCP is that first try's.", "known_errors": "Against measurements, this study's HSE06 values (r²SCAN's at metals) were off on average by 0.32 eV (28.4%) in 55 shifts of atoms at interfaces or defects (with the right sign in 50 of the 51 of 0.3 eV or more), 0.33 eV (12.1%) in 16 shifts between layers (with the right sign in 16 of the 16 of 0.3 eV or more) and 0.42 eV (42% of a typical shift of 1 eV) in 38 lines counted from another element's or from a metal's Fermi level. Our marks are 25% with nine right signs in ten for each of the first two groups, and 0.5 eV for the third. By those, the first misses. Without GeO₂'s values, whose miss led us to change Ge's PAW file, the first group was 0.29 eV (26.6%) off, and the first misses. 49 more measured values have no calculated one. A measured peak's assignment to a bonding is itself often inferred, and some were measured on another shell, as Ga's and Ge's 3d. Of the shifts in the first two groups, O's 12 were 0.50 eV (32.1%) off; Ga's 6 were 0.39 eV (55%) off, too small. As a test of the frozen core, HSE06's shifts between gas molecules were set against all-electron ΔSCF in PySCF: O 1s was, on average over 15 shifts, 0.02 eV (1%) off; Ga 2p was, on average over 2 shifts, 0.08 eV (5%) too large; N 1s was, on average over 5 shifts, 0.07 eV (2%) off. In r²SCAN, a cell of twice the area moved six shifts in three clean stacks by up to 0.04 eV (4% of a shift of 1 eV), and a 4 × 4 mesh of k-points by up to 0.01. A shift between two layers includes this model's interface dipole. Its error can only be judged from the band offsets, which have the functional's own error too. In our DFT code's HSE06 its barrier for holes from Al₀.₂₅Ga₀.₇₅N into amorphous Al₂O₃, at its (0001) face, is 0.77 eV (77%) under the median of 2 laboratories' measurements. Over this study's defects the size checks average 0.02, 0.03 and 0.07 eV at charges 0, ±1 and ±2 (about 9, 3 and 6% of the initial-state changes), though far-reaching forms have none. At ±3 and ±4, where few have one, the correction for the defect's images averages 0.4 eV (25%). No higher charge has one, so those are the least sure. ", "conventions": "A shift is positive where the binding energy is higher, and counts from a layer's mean line in the clean stack: O 1s from that of the amorphous Al₂O₃ and Ga 2p and N 1s from that of the Al₀.₂₅Ga₀.₇₅N. A mean line is that of the layer's regular inner atoms, with their mean initial state and the mean screening of up to three of them. A shift's initial-state part is that of the core's Kohn–Sham level in the ground state, and its final-state part is the rest, which comes from how the hole is screened. Each binding energy is calculated as a difference from the same line in a gas, and put on an absolute scale by the measured O 1s at 539.9 eV in H₂O (as given in Huang, J. Chem. Theory Comput., 20, 7990, 2024) and N 1s at 405.56 eV in NH₃ (as given in Huang, J. Chem. Theory Comput., 20, 7990, 2024). A shift uses no measured value. The valence edge of Al₀.₂₅Ga₀.₇₅N is its bulk's, at the layer's middle in the clean stack, in each functional's own bands, and a crystal's includes spin–orbit coupling. Its distance from this cell's last filled level is our DFT code's, with r²SCAN's for PBEsol. A measurement from the Fermi level is higher by that level's height over the edge. An IAO charge is an atom's charge in our DFT code's intrinsic atomic orbitals, in HSE06, without the hole. Atoms keep their numbers in the clean stack. A depth counts from the plane that divides two layers, which an interface's own atoms can lie on either side of. Interface 1 is the Ga face, (0001), of Al₀.₂₅Ga₀.₇₅N under Al₂O₃. Interface 2 is the N face, (000-1), of Al₀.₂₅Ga₀.₇₅N under Al₂O₃. Added atoms follow the last. A change is an atom's binding energy with the defect, less its own in the clean stack. Places in Å count from the defect's centre, with z across the layers.", "mean_lines_of_the_clean_stack": [{"line": "Ga 2p", "layer": "Al₀.₂₅Ga₀.₇₅N", "inner_atoms": 34, "of_which_a_hole_counts_in_the_mean": 1, "shift_eV": "the zero", "Ga 2p binding energy from the valence edge of Al₀.₂₅Ga₀.₇₅N, less that of gaseous GaCl₃ from the vacuum, eV": {"HSE06": -11.24, "r²SCAN": -10.66, "PBEsol": -10.32}, "standard_deviation_of_their_initial_state_shifts_in_PBEsol_eV": 0.05, "slope_of_the_layer's_initial_state_shifts_along_z_in_PBEsol_eV_per_nm": -0.04, "part of the line that is screening by the other layers, in the continuum model, eV": 0.03}, {"line": "N 1s", "layer": "Al₀.₂₅Ga₀.₇₅N", "inner_atoms": 45, "of_which_a_hole_counts_in_the_mean": 1, "shift_eV": "the zero", "N 1s binding energy from the valence edge of Al₀.₂₅Ga₀.₇₅N, eV": {"HSE06": 395.01, "r²SCAN": 395.47, "PBEsol": 395.94}, "standard_deviation_of_their_initial_state_shifts_in_PBEsol_eV": 0.15, "slope_of_the_layer's_initial_state_shifts_along_z_in_PBEsol_eV_per_nm": -0.04, "part of the line that is screening by the other layers, in the continuum model, eV": 0.03}, {"line": "O 1s", "layer": "amorphous Al₂O₃", "inner_atoms": 40, "of_which_a_hole_counts_in_the_mean": 3, "shift_eV": "the zero", "O 1s binding energy from the valence edge of Al₀.₂₅Ga₀.₇₅N, eV": {"HSE06": 528.96, "r²SCAN": 529.58, "PBEsol": 529.88}, "standard_deviation_of_their_initial_state_shifts_in_PBEsol_eV": 0.44, "slope_of_the_layer's_initial_state_shifts_along_z_in_PBEsol_eV_per_nm": 0.51, "part of the line that is screening by the other layers, in the continuum model, eV": -0.09}], "the_same_atoms_in_the_clean_stack": [{"atom": "Ga28", "place": "1.6 Å into the Al₀.₂₅Ga₀.₇₅N from interface 2", "bonds_angstrom": {"N10": 1.948, "N43": 1.954, "N13": 1.956, "N1": 1.975}, "iao_charge": 0.86, "Ga 2p shift, eV": {"HSE06": 0.18, "r²SCAN": 0.16, "PBEsol": 0.17}, "parts_of_PBEsol's_shift_eV": {"initial_state": 0.08, "final_state": 0.09}}, {"atom": "N2", "place": "0.8 Å into the Al₀.₂₅Ga₀.₇₅N from interface 2", "bonds_angstrom": {"Al20": 1.914, "Ga23": 1.945, "Ga17": 1.971, "Al188": 1.985}, "iao_charge": -0.94, "N 1s shift, eV": {"HSE06": -0.04, "r²SCAN": -0.04, "PBEsol": -0.04}, "parts_of_PBEsol's_shift_eV": {"initial_state": -0.17, "final_state": 0.13}}], "with_the_defect": [{"charge": "0", "net_spin_moment_mu_B": 0, "Fermi levels at which our DFT code's HSE06 has it lowest of the charges that stayed at the defect, in eV over the valence edge of Al₀.₂₅Ga₀.₇₅N where that layer comes nearest, in a gap of 3.71 eV": [0.0, 3.71], "place": "1.2 Å into the Al₀.₂₅Ga₀.₇₅N from interface 2", "new_bonds_angstrom": {"Ga16–O286": 1.91, "Ga17–O286": 1.92, "Ga28–O286": 1.93}, "atoms_with_a_hole": [{"atom": "O286", "which": "added", "place": "1.2 Å into the Al₀.₂₅Ga₀.₇₅N from interface 2", "bonds_angstrom": {"Ga16": 1.913, "Ga17": 1.919, "Ga28": 1.934}, "bond_angles_degrees": [114, 116, 117], "iao_charge": -0.74, "O 1s shift, eV": {"HSE06": -0.03, "r²SCAN": -0.08, "PBEsol": -0.05}, "parts_of_PBEsol's_shift_eV": {"initial_state": 0.96, "final_state": -1.01}}, {"atom": "Ga28", "which": "bonded to the added O", "place": "1.6 Å into the Al₀.₂₅Ga₀.₇₅N from interface 2", "bonds_angstrom": {"O286": 1.934, "N10": 1.94, "N13": 1.95, "N43": 1.952}, "iao_charge": 0.92, "Ga 2p shift, eV": {"HSE06": 0.37, "r²SCAN": 0.34, "PBEsol": 0.33}, "parts_of_PBEsol's_shift_eV": {"initial_state": 0.15, "final_state": 0.18}, "change_eV": {"HSE06": 0.19, "r²SCAN": 0.18, "PBEsol": 0.17}, "parts_of_PBEsol's_change_eV": {"initial_state": 0.07, "final_state": 0.1}}, {"atom": "N2", "which": "3.2 Å from the defect's centre", "place": "0.8 Å into the Al₀.₂₅Ga₀.₇₅N from interface 2", "bonds_angstrom": {"Al20": 1.924, "Ga23": 1.944, "Ga17": 1.963, "Al188": 1.993}, "iao_charge": -0.93, "N 1s shift, eV": {"HSE06": 0.05, "r²SCAN": 0.05, "PBEsol": 0.05}, "parts_of_PBEsol's_shift_eV": {"initial_state": -0.08, "final_state": 0.13}, "change_eV": {"HSE06": 0.09, "r²SCAN": 0.09, "PBEsol": 0.09}, "parts_of_PBEsol's_change_eV": {"initial_state": 0.09, "final_state": 0.0}}], "near_atoms_angstrom": {"O286": [0.0, 0.0, 0.0], "Ga16": [-0.43, -1.81, 0.46], "Ga17": [1.82, 0.49, 0.37], "Ga28": [-1.35, 1.32, 0.41], "Ga46": [0.01, 0.02, 2.99], "N43": [-1.33, 1.29, 2.36], "N32": [1.8, 0.49, 2.35], "N31": [-0.45, -1.79, 2.4], "N3": [2.16, 2.3, -0.24], "N15": [-2.27, -2.22, -0.03], "N5": [0.88, -3.04, -0.29], "N10": [-3.09, 0.71, -0.2], "N13": [-0.88, 3.1, -0.24], "N2": [3.12, -0.79, -0.34], "O210": [-2.23, -0.7, -2.6], "O190": [0.53, 2.32, -2.67], "O254": [1.58, -1.59, -2.87]}, "PBEsol's initial-state changes of the near atoms' lines, with no hole, eV": {"Ga16 2p": 0.05, "Ga17 2p": 0.06, "Ga28 2p": 0.07, "Ga46 2p": -0.01, "N43 1s": -0.02, "N32 1s": -0.02, "N31 1s": -0.02, "N3 1s": 0.09, "N15 1s": 0.08, "N5 1s": 0.09, "N10 1s": 0.08, "N13 1s": 0.09, "N2 1s": 0.09, "O210 1s": -0.1, "O190 1s": -0.09, "O254 1s": -0.09}}], "agreement_of_the_functionals_on_the_changes": {"margin": 0.1, "all methods": {"on_each_atom's_sign": {"agree": 1, "disagree": 0, "too_close_to_tell": 1}, "on_each_pair's_order": {"agree": 0, "disagree": 0, "too_close_to_tell": 1}}, "r²SCAN against HSE06": {"on_each_atom's_sign": {"agree": 1, "disagree": 0, "too_close_to_tell": 1}, "on_each_pair's_order": {"agree": 0, "disagree": 0, "too_close_to_tell": 1}, "mean_difference": -0.005, "mean_absolute_difference_as_percent_of_the_mean_size": 3.6, "mean_absolute_difference_in_changes_between_atoms_as_percent_of_their_mean_size": null}, "PBEsol against HSE06": {"on_each_atom's_sign": {"agree": 1, "disagree": 0, "too_close_to_tell": 1}, "on_each_pair's_order": {"agree": 0, "disagree": 0, "too_close_to_tell": 1}, "mean_difference": -0.01, "mean_absolute_difference_as_percent_of_the_mean_size": 7.1, "mean_absolute_difference_in_changes_between_atoms_as_percent_of_their_mean_size": null}}, "median minutes for one hole on 32 CPUs, with each functional starting from the last one's orbitals": {"PBEsol": 5.9, "r²SCAN": 6.4, "HSE06": 45.0}, "run_times": ["single points of the ground state in VASP, in PBEsol, then r²SCAN, then HSE06, 2 runs (284 to 285 atoms): 2,286 to 2,915 s each on 32 vCPUs (AMD EPYC, Intel Xeon).", "single points with a core hole in VASP, in PBEsol, then r²SCAN, then HSE06, 10 runs (284 to 285 atoms): 2,218 to 4,043 s each on 32 vCPUs (AMD EPYC, Intel Xeon)."]}